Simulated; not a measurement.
{"formula": "Sr2PtRuO6", "space_group": "C2/m", "property": "altermagnetism and spin splitting", "method": {"name": "r²SCAN", "program": "dft", "known_error": "Its classing of a given order agreed with a second analysis for all 137 antiferromagnets in our tests, so it is as sure as the calculated order and structure."}, "notes": ["These values belong to the calculated collinear order, which may well not be the real one, and another order would have others.", "The values leave out spin–orbit coupling.", "The remaining notes are on the crystal's structure and ground state.", "Without a U, r²SCAN can turn an insulating oxide or halide with moments into a metal.", "The magnetic orders were compared without spin–orbit coupling, which is strong on Ru, and can change which is lowest.", "r²SCAN can give a metal moments that are too large, or that the real one lacks, and can choose the wrong order."], "values": {"is_altermagnet": false, "largest_spin_moment_within_a_sphere_μB": 1.27}, "structure": {"cell": {"a": 9.693, "b": 5.537, "c": 5.686, "beta": 125.62}, "sites": [["Sr", "4i", 0.2511, 0, 0.7448], ["Pt", "2a", 0, 0, 0], ["Ru", "2d", 0, 0.5, 0.5], ["O", "4i", 0.2536, 0, 0.1728], ["O", "8j", 0.0467, 0.2505, 0.3035]], "relaxed_in": "r²SCAN", "starting_structure": "a calculated one from the Alexandria database"}, "ground_state": {"method": "r²SCAN", "program": "dft", "energy_above_hull_meV_per_atom": 76, "magnetic_order": "antiferromagnetic"}, "notes_on_the_results": {"notes": ["In the calculated order, spins are parallel out to 5.58 Å, and opposed in all of the Ru–Ru pairs at 5.60 Å and in all at 5.69 Å. The real crystal's pattern can be another.", "It isn't an altermagnet, since a translation takes one spin's atoms to the other's, which makes the two spins' bands the same at every k-point. None of the orders that were searched is one."]}}